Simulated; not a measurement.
{"material": "amorphous As₂₆In₁₂Te₆₂", "nominal_atomic_percent": {"As": 26.0, "In": 12.0, "Te": 62.0}, "how_its_cells_were_made": "A learned potential (a NEP) cooled 6 melts of about 100 atoms (starting temperature 1200 K) at 0.7 K/ps, under 0.3 GPa, and another, PET-MAD, annealed them. VASP, in r²SCAN+rVV10 without spin, then relaxed each glass's atoms and volume at 0 K. The melts were cooled under a load, which was chosen to bring six trial glasses near their measured densities. So fast a quench leaves more disorder than a real glass has, and the composition may really crystallise or unmix.", "cells": 6, "density": {"method": "The volume that VASP's r²SCAN+rVV10 gave after the learned potential's quench.", "known_error": "It was about 4% under the measured density in 32 chalcogenide glasses and films.", "g_per_cm3": 5.55}, "thermal_conductivity": {"method": "Calculated by the harmonic theory of Allen and Feldman, in r²SCAN+rVV10 without spin, by our plane-wave PAW DFT code. That relaxed each cell's atoms again at its volume, to 0.003 eV/Å, and found its force constants by perturbation theory, at 300 eV and Γ. They were interpolated to 4×4×4 wavevectors, with the long-ranged forces of the Born charges. Those forces are left out in cells 2, 3, 4, 5 and 6, and the levels there are smeared by 0.05 eV. A mode's diffusivity sums its couplings to the others by the heat flux, and we gave that sum's delta function a Gaussian's standard deviation of 0.29 to 0.3 meV, which is four spacings of the lower half of the modes. The modes have Bose–Einstein statistics, and the structure is frozen at every temperature. Anharmonicity, the long free paths of sound waves, any electrons' heat and a film's interfaces are left out.", "known_error": "It usually reads low, and it failed its check on changes. For about 35 chalcogenide glasses and films at room temperature, it gave a median of about 0.75 of the measured value, and 0.6 to 1.15 for eight in ten. Most bulk selenides read about 0.7, as did Ge₂Sb₂Te₅, the best-measured film, while one laboratory's films and two Te-rich glasses mostly read high. It followed the changes among bulk Ge–Ga–Se glasses, but among like tellurides it did worse than assuming none. Other temperatures are unchecked, and many such glasses soften or crystallise below 600 K.", "numerical_tests": "In tests on about ten chalcogenide cells, another k-point moved the value at 300 K by up to 4%, and the recommended 500 eV by about 1% at most. Leaving out the Born charges' forces lowered it by 2 to 6%. VASP's force constants, with our own sum, gave 7% more in one cell. Twice the atoms moved GeSe₂'s by −1 ± 3%.", "cautions": ["Some of these results are doubtful; see the notes after them."], "at_300_k_w_per_m_k": 0.135, "its_standard_error_over_the_cells": 0.004, "by_cell_at_300_k_w_per_m_k": {"1": 0.14, "2": 0.122, "3": 0.144, "4": 0.133, "5": 0.124, "6": 0.149}, "thermal_diffusivity_at_300_k_mm2_per_s": 0.113, "by_temperature_w_per_m_k": {"100 K": 0.128, "150 K": 0.132, "200 K": 0.134, "250 K": 0.135, "300 K": 0.135, "400 K": 0.136, "500 K": 0.136, "600 K": 0.136}, "notes_on_the_results": {"cautions": ["In cell 6, some interpolated modes away from Γ are imaginary, and are left out.", "Cell 5: Its response to a field was very uneven, or off by over 10% by the program's estimate, so it was run again without the field."]}}, "minimum_thermal_conductivity": {"method": "Cahill and Pohl's formula, for comparison, with the speeds of sound from Voigt's averages of VASP's r²SCAN+rVV10 elastic constants. For those a learned potential proposed how the ions follow a strain.", "known_error": "It reads high. For about 35 chalcogenides, the value at 300 K was a median 1.3 times the measured one, and 1.1 to 2.1 for eight in ten. Such cells' Young's moduli average about 14% under the measured ones, so the speeds are probably a little low.", "longitudinal_and_transverse_speeds_km_per_s": [2.28, 1.22], "at_300_k_w_per_m_k": 0.25, "at_high_temperature_w_per_m_k": 0.25}, "thermodynamics": {"method": "Our harmonic sums over the same r²SCAN+rVV10 modes of our DFT code, at constant volume.", "known_error": "They weren't checked against measurements. They leave out anharmonicity, expansion, the glass transition and the configurational entropy.", "heat_capacity_j_per_g_k": {"100 K": 0.178, "150 K": 0.2, "200 K": 0.209, "250 K": 0.213, "300 K": 0.216, "400 K": 0.218, "500 K": 0.22, "600 K": 0.22}, "vibrational_entropy_at_300_k_j_per_k_and_mole_of_atoms": 47.8, "zero_point_energy_mev_per_atom": 19.6}, "vibrations": {"method": "Our sums over the same harmonic r²SCAN+rVV10 modes and Allen–Feldman diffusivities of our DFT code, with the cells pooled. A participation ratio is 1 where all atoms share a mode's energy equally.", "known_error": "They weren't checked against measurements. In four cells of various glasses, VASP's wavenumbers agreed within about 5 cm⁻¹ (root mean square). So small a cell describes the lowest band poorly, and overstates a localised mode's participation ratio.", "columns": ["per cent of the modes", "their mean diffusivity in mm²/s", "per cent of the conductivity at 300 K", "their mean participation ratio at Γ", "per cent of the infrared intensity at Γ, by the Born charges of cell 1"], "by_wavenumber_per_cm": {"0 to 20": [3.3, 0.459, 14.0, 0.36, 1.0], "20 to 40": [12.2, 0.264, 29.2, 0.47, 5.9], "40 to 60": [15.9, 0.186, 26.8, 0.48, 7.5], "60 to 80": [14.0, 0.126, 16.0, 0.42, 10.8], "80 to 100": [8.9, 0.064, 5.2, 0.29, 5.5], "100 to 120": [7.6, 0.043, 2.9, 0.2, 10.7], "120 to 140": [5.8, 0.024, 1.2, 0.14, 15.1], "140 to 160": [7.0, 0.026, 1.6, 0.14, 17.8], "160 to 180": [8.3, 0.021, 1.5, 0.13, 15.8], "180 to 200": [7.9, 0.017, 1.1, 0.11, 6.8], "200 to 220": [5.5, 0.008, 0.4, 0.07, 1.4], "220 to 240": [2.7, 0.003, 0.1, 0.05, 1.1], "240 to 260": [0.8, 0.001, 0.0, 0.03, 0.5]}}, "run_times": ["r²SCAN+rVV10 relaxation, perturbation theory with a field and Allen–Feldman sums in our DFT code, 2 runs (100 atoms): 2,960 to 3,268 s each on 16 vCPUs (AMD EPYC).", "r²SCAN+rVV10 relaxation, perturbation theory and Allen–Feldman sums in our DFT code, 5 runs (100 atoms): 2,924 to 3,429 s each on 16 vCPUs (AMD EPYC)."]}